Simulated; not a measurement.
{"fragment": "CH3CH(CH3)NC(CH3)O", "formula": "C5H10NO", "face": "Co(0001)", "about": "Part of a network of reactions for the thermal atomic layer deposition of Co on itself. The slab was cut from the crystal at rev-vdW-DF2's lattice (a = 2.478, c = 4.003 Å), and is 6.0 Å thick, with its lowest 50% of atoms held. It's a magnet in rev-vdW-DF2, with up to 1.7 μB on an atom, and the learned potentials that proposed its structures take no spin. In rev-vdW-DF2's tests of this slab with Cl, CO and an adatom, a finer k-mesh than the energies' moved an energy of adsorption by up to 0.02 eV (1.2%), a wider cell (where the site was the same) by 0.01 eV (0.7%), and more held layers by 0.02 eV (0.9%), where the percentages are of those energies' mean size. r²SCAN+rVV10 makes the clean slab a stronger magnet than rev-vdW-DF2 does (1.80 μB an atom against 1.67), and can stand apart on it: counted from CH₄ and H₂, it puts a C atom 0.67 eV higher, against at most 0.13 on the pure metals without spin.", "method": "Plane-wave PAW DFT. rev-vdW-DF2 made the structures and vibrations, from starts that learned potentials proposed, and r²SCAN+rVV10, optB88-vdW and RPBE are single points on those structures. optB88-vdW is close kin to rev-vdW-DF2, so their agreement shows little, and RPBE has no dispersion, so it binds large fragments too weakly. A star marks what is adsorbed. Each fragment is alone in its cell on a clean face, where a film that grows is crowded and rough. Energies are electronic, with no zero-point energy unless they say so. The slab is Co64, with its lowest 32 atoms held, in a cell of 0.85 nm² by 25 Å, with a dipole correction. Its k-mesh is 2×2 shifted for structures and 3×3 shifted for energies, which are extrapolated from a Gaussian smearing of 0.2 eV. Each energy had a search for lower electronic states. rev-vdW-DF2's also tested for a magnet, and the other methods have spin only where it found one. Free molecules and solids were relaxed in rev-vdW-DF2 too, in cells and meshes of their own, and each method has one cutoff for them and the slab. Atoms count as bonded within 1.22 times the sum of their covalent radii plus 0.1 Å, and hollows of different stacking aren't told apart. Wavenumbers are with the slab held still, so by the reduced mass the stretch of a bond to one of its atoms is too low, by up to about half where that atom is much the lighter.", "search": "The learned potential PET-MAD relaxed 112 starts, which were made by docking it at random sites. It then tried 96 changes to the lowest. Another learned potential relaxed 144 more starts. DFT relaxed 5 of the proposed structures.", "known_errors": ["Against 9 binding energies of H, O and small molecules on Ru, Rh and Ir, derived from measurements, the mean absolute error was 0.33 eV (29% of the mean size) in rev-vdW-DF2, 0.49 (43%) in r²SCAN+rVV10, 0.33 (29%) in optB88-vdW and 0.29 (25%) in RPBE. In rev-vdW-DF2, all of them were too strong. RPBE's error is mostly that of NH₃ and two alkanes, which it binds too weakly or not at all. In rev-vdW-DF2, 7 differences between them of over 0.2 eV (0.61 on average) were 25% off, and 100% had the right sign. So rev-vdW-DF2 missed our pass mark (0.2 eV and 25%, with differences under 50% off and 85% right in sign). Trends between faces are barely tested. No measured case had a halogen, a precursor or a large ligand, or was on Mo or a compound.", "A random 75 early fragments were searched again, about three times as hard and from another seed. In rev-vdW-DF2 that found a state over 0.1 eV lower (3% of a mean formation energy) in 6 of them, by at most 0.8 eV. The larger ones among them had had about 50 to 65 starts on PET-MAD, where later ones have 112."], "first_starts_that_became_something_else_on_PET-MAD": {"CH3CH(CH3)NCCH3* + O*": 3, "CH3CH(CH3)NC(CH2)O* + H*": 2, "CH3C(CH2)NC(CH3)O* + 2 H*": 1}, "formation_energy_eV": {"reaction": "5 CH4(g) + H2O(g) + NH3(g) → CH3CH(CH3)NC(CH3)O* + 7.5 H2(g)", "rev-vdW-DF2": 3.26, "r²SCAN+rVV10": 3.57, "optB88-vdW": 3.07, "RPBE": 5.66, "range": "2.59 eV, 67% of their mean size (0.50 eV without RPBE)", "signs": "agree"}, "in_rev-vdW-DF2": {"bonded": "O to 2 Co; N to 1 Co", "bonds_to_the_slab_Å": {"O6–Co(s)": [2.06, 2.06], "N7–Co(s)": [2.02]}, "own_bonds_Å": {"C1–C5": 1.51, "C5–O6": 1.32, "C5–N7": 1.31, "N7–C8": 1.48, "C8–C10": 1.53, "C8–C14": 1.52}, "bader_charge_e": -0.58, "bader_charges_e": {"C1": 0.02, "C5": 1.24, "O6": -1.15, "N7": -1.13, "C8": 0.35, "C10": 0.01, "C14": 0.01}, "work_function_eV": {"clean": 5.21, "with_it": 3.68}, "d_band_centre_of_the_bonded_atoms_when_clean_eV": -1.39, "moment_of_the_cell_μB": {"clean": 106.89, "with_it": 106.73}, "largest_move_of_a_slab_atom_Å": 0.2, "wavenumbers_cm-1": "58 68 74 78 134 139 146 192 222 240 264 282 336 445 461 547 558 568 801 879 881 924 967 1006 1017 1105 1110 1153 1274 1292 1332 1333 1346 1353 1396 1412 1418 1427 1431 1437 1516 2813 2844 2946 2953 2963 2973 3007 3009 3013 3058", "poses_and_their_eV_above_it_on_the_structures_mesh": [["O to 2 Co; N to 1 Co", 0.0], ["O to 1 Co; N to 1 Co", 0.03], ["O to 1 Co; N to 2 Co", 0.03], ["C to 1 Co; O to 2 Co; N to 2 Co", 0.28]], "structure_Å": "C1 0.00 0.00 3.99; H2 -0.99 0.47 3.97; H3 -0.07 -0.96 4.52; H4 0.68 0.65 4.56; C5 0.47 -0.18 2.57; O6 -0.35 0.33 1.67; N7 1.57 -0.78 2.19; C8 2.47 -1.32 3.23; H9 2.09 -1.01 4.21; C10 2.49 -2.84 3.21; H11 1.47 -3.26 3.27; H12 3.09 -3.23 4.05; H13 2.95 -3.23 2.28; C14 3.87 -0.73 3.10; H15 4.38 -1.09 2.18; H16 4.50 -1.06 3.95; H17 3.85 0.37 3.07; Co(s) -0.80 -0.86 0.04; Co(s) 0.46 1.31 0.04; Co(s) 1.78 -0.90 0.18"}, "run_times": ["a search for a fragment's poses with the learned potential PET-MAD (81 atoms): 638 s on 16 vCPUs (AMD EPYC).", "relaxations with a learned potential, and not DFT (81 atoms): 38 s on one shared H100.", "rev-vdW-DF2 relaxation of a slab, 6 runs (64 to 81 atoms): 82 to 1,342 s each on 16 vCPUs (AMD EPYC, Intel Xeon).", "rev-vdW-DF2 single point on a slab, with a search for lower electronic states, 3 runs (64 to 81 atoms): 125 to 431 s each on 16 vCPUs (AMD EPYC, Intel Xeon).", "r²SCAN+rVV10 single point on a slab, with a search for lower electronic states, 2 runs (64 to 81 atoms): 301 to 383 s each on 16 vCPUs (AMD EPYC).", "optB88-vdW single point on a slab, with a search for lower electronic states, 2 runs (64 to 81 atoms): 136 to 167 s each on 16 vCPUs (AMD EPYC).", "RPBE single point on a slab, with a search for lower electronic states, 2 runs (64 to 81 atoms): 103 to 217 s each on 16 vCPUs (AMD EPYC).", "rev-vdW-DF2 force constants of an adsorbate by finite differences in the DFT code, 3 runs (81 atoms): 742 to 2,380 s each on 16 vCPUs (AMD EPYC, Intel Xeon)."]}